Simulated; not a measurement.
{"material": "TiAl(101) on Ti-ended Ti₂AlN(0001) (211 MAX structure)", "family": "metal films on conducting carbides and nitrides", "design": {"metal": "TiAl(101)", "substrate": "Ti2AlN(0001):Ti"}, "interface": "TiAl(101) on Ti-ended Ti₂AlN(0001) (211 MAX structure)", "metal_structure": "L1₀", "model": "A clean film on a clean face, at 0 K. It is strained to a common cell with at least six of its atoms to a layer, and never to a smaller one or a multiple of that, even where the two lattices match, so it usually meets the face at many different sites. The work of adhesion is the work to part them, or twice the metal's surface energy if that is less. The contact angle follows from it by the Young–Dupré equation.", "method": "r²SCAN+rVV10 with PAW at 450 eV, in the DFT code. The learned potential PET-MAD searched for the face's reconstruction and the film's placing, and DFT relaxed the lowest that it found, with the ceramic's lower half held and the film's outer layers rigid. There is no dipole correction. Each material's crystal and surface energy, and an insulator's band edges, were calculated once beforehand, and aren't among this design's timed runs.", "check_against_measurements": {"summary": "The work of adhesion was compared with published wetting, mostly read at second hand (Samsonov 1980, Xiao 1996, Nicholas 1998, Frage 2002, and others). Nearly all is of liquid drops, whose works were divided by 0.78, the median ratio of the liquids' measured tensions to the calculated surface energies. Only six pairs on these crystals were scored, too few for a verdict. Changes between Ag, Cu, Co and Ni on TiN were 0.89 J/m² off, against 1.68 for predicting none. The one change of substrate was 2.7 J/m² off, against a single doubtful angle for Co on ZrN, so the least change is supported only for a change of metal. On TiN and TiC, Ag, Cu, Co and Sn came out 0.5 to 1.2 J/m² too high. Pairs that reacted in the laboratory or were disputed were left out, though some are allowed here, such as Co on TiC. The angle was not scored, and the height is unchecked. Those six are all on the rock salt structure. Two that were found later, Cu on Mo₂C and Ag on Ti₂SnC, were missed by 0.1 and 0.2 J/m². The second was calculated to wet fully, so its value is just twice silver's surface energy. The other structures are unchecked, as are films of Sb, Bi and compounds.", "properties": {"work of adhesion": {"bar": "missed, with an error in a change of 1.30 J/m² where at most 0.45 was allowed, on 4 independent changes where 8 were needed", "least_change_taken_as_resolved": "1.5 J/m²"}}}, "warnings": ["This face's ending names its highest atoms, or an ionic crystal's highest cation, which needn't make up its whole outer plane.", "The film is perfectly ordered, and none of its elements is let gather at a face. Its contact angle is only formal."], "caution": "Some of these results are doubtful; see the notes after them.", "work_of_adhesion_J_per_m2": 4.09, "work_to_part_J_per_m2": 4.16, "work_to_part_before_sides_relax_J_per_m2": 4.31, "work_to_part_by_PET_MAD_J_per_m2": 3.99, "given_back_as_sides_relax_J_per_m2": {"film": 0.09, "ceramic": 0.06}, "contact_angle_degrees": 0, "metal_surface_energy_J_per_m2": 2.05, "ceramic_surface_energy_mean_of_both_faces_J_per_m2": 2.55, "first_layer_above_highest_ceramic_atom_angstrom": 2.34, "first_layer_to_nearest_ceramic_atom": {"Al–Al": {"least_angstrom": 7.0, "mean_angstrom": 7.06, "film_atoms": 7, "film_atoms_near_the_least": 7, "near_means_within_angstrom": 0.35}, "Al–Ti": {"least_angstrom": 2.61, "mean_angstrom": 2.71, "film_atoms": 7, "film_atoms_near_the_least": 7, "near_means_within_angstrom": 0.35}, "Al–N": {"least_angstrom": 3.53, "mean_angstrom": 3.67, "film_atoms": 7, "film_atoms_near_the_least": 7, "near_means_within_angstrom": 0.35}, "Ti–Al": {"least_angstrom": 7.01, "mean_angstrom": 7.09, "film_atoms": 7, "film_atoms_near_the_least": 7, "near_means_within_angstrom": 0.35}, "Ti–Ti": {"least_angstrom": 2.57, "mean_angstrom": 2.7, "film_atoms": 7, "film_atoms_near_the_least": 7, "near_means_within_angstrom": 0.35}, "Ti–N": {"least_angstrom": 3.61, "mean_angstrom": 3.74, "film_atoms": 7, "film_atoms_near_the_least": 7, "near_means_within_angstrom": 0.35}}, "in_the_top_angstrom_of_a_cell_of_the_bare_face": "1 Ti", "area_angstrom2": 107.0, "film_principal_strains": [0.0587, 0.0432], "angle_as_laid_between_film_shortest_in_plane_bond_and_face_shortest_repeat_degrees": 21.8, "k_mesh": [3, 2, 1], "crystals": ["Ti₂AlN is indexed in P63/mmc, with a = 2.971 Å, c = 13.601 Å, as DFT relaxed it. It started from the Materials Project's entry mp-4978, which PET-MAD relaxed first.", "TiAl is indexed in P4/mmm, with a = 2.806 Å, c = 4.057 Å, as DFT relaxed it. It started from the Materials Project's entry mp-1953, which PET-MAD relaxed first."], "structure_relaxed_by_PET_MAD": {"cell_angstrom": [[-1.485, 7.719, 0.0], [-13.369, -2.573, 0.0], [0.0, 0.0, 31.634]], "elements": ["Al", "Al", "Al", "Al", "Al", "Al", "Al", "Al", "Al", "Al", "Al", "Al", "Al", "Al", "Ti", "Ti", "Ti", "Ti", "Ti", "Ti", "Ti", "Ti", "Ti", "Ti", "Ti", "Ti", "Ti", "Ti", "N", "N", "N", "N", "N", "N", "N", "N", "N", "N", "N", "N", "N", "N", "Ti", "Ti", "Ti", "Ti", "Ti", "Ti", "Ti", "Ti", "Ti", "Ti", "Ti", "Ti", "Ti", "Ti", "Al", "Al", "Al", "Al", "Al", "Al", "Al", "Al", "Al", "Al", "Al", "Al", "Al", "Al", "Ti", "Ti", "Ti", "Ti", "Ti", "Ti", "Ti", "Ti", "Ti", "Ti", "Ti", "Ti", "Ti", "Ti", "N", "N", "N", "N", "N", "N", "N", "N", "N", "N", "N", "N", "N", "N", "Ti", "Ti", "Ti", "Ti", "Ti", "Ti", "Ti", "Ti", "Ti", "Ti", "Ti", "Ti", "Ti", "Ti", "Ti", "Ti", "Ti", "Ti", "Ti", "Ti", "Ti", "Al", "Al", "Al", "Al", "Al", "Al", "Al", "Ti", "Ti", "Ti", "Ti", "Ti", "Ti", "Ti", "Al", "Al", "Al", "Al", "Al", "Al", "Al", "Ti", "Ti", "Ti", "Ti", "Ti", "Ti", "Ti", "Al", "Al", "Al", "Al", "Al", "Al", "Al", "Ti", "Ti", "Ti", "Ti", "Ti", "Ti", "Ti", "Al", "Al", "Al", "Al", "Al", "Al", "Al"], "positions_angstrom": [[-11.884, 1.715, 5.5], [-13.369, 4.288, 5.5], [-8.913, 1.715, 5.5], [-10.398, 4.288, 5.5], [-10.398, -0.858, 5.5], [-5.942, 1.715, 5.5], [-7.427, 4.288, 5.5], [-7.427, -0.858, 5.5], [-2.971, 1.715, 5.5], [-4.456, 4.288, 5.5], [-5.942, 6.861, 5.5], [-13.369, -0.858, 5.5], [-1.485, 4.288, 5.5], [-2.971, 6.861, 5.5], [-10.398, 0.858, 7.725], [-11.884, 3.43, 7.725], [-7.427, 0.858, 7.725], [-8.913, 3.43, 7.725], [-8.913, -1.715, 7.725], [-4.456, 0.858, 7.725], [-5.942, 3.43, 7.725], [-7.427, 6.003, 7.725], [-1.485, 0.858, 7.725], [-2.971, 3.43, 7.725], [-4.456, 6.003, 7.725], [-11.884, -1.715, 7.725], [-13.369, 0.858, 7.725], [-1.485, 6.003, 7.725], [-11.884, -0.0, 8.906], [-13.369, 2.573, 8.906], [-8.913, -0.0, 8.906], [-10.398, 2.573, 8.906], [-11.884, 5.146, 8.906], [-5.942, -0.0, 8.906], [-7.427, 2.573, 8.906], [-8.913, 5.146, 8.906], [-2.971, -0.0, 8.906], [-4.456, 2.573, 8.906], [-5.942, 5.146, 8.906], [-1.485, 7.718, 8.906], [-1.485, 2.573, 8.906], [-2.971, 5.146, 8.906], [-11.884, 1.715, 10.068], [-13.369, 4.288, 10.068], [-8.913, 1.715, 10.068], [-10.398, 4.288, 10.068], [-10.398, -0.858, 10.068], [-5.942, 1.715, 10.068], [-7.427, 4.288, 10.068], [-7.427, -0.858, 10.068], [-2.971, 1.715, 10.068], [-4.456, 4.288, 10.068], [-4.456, -0.858, 10.068], [-13.369, -0.858, 10.068], [-1.486, 4.288, 10.068], [-2.971, 6.861, 10.068], [-10.398, 0.855, 12.302], [-11.886, 3.436, 12.303], [-7.429, 0.855, 12.301], [-8.918, 3.43, 12.3], [-8.914, -1.715, 12.301], [-4.46, 0.861, 12.294], [-5.945, 3.426, 12.295], [-7.435, 6.002, 12.297], [-1.481, 0.867, 12.296], [-2.969, 3.435, 12.292], [-4.456, 6.004, 12.29], [-11.886, -1.712, 12.306], [-13.369, 0.854, 12.297], [-1.476, 6.006, 12.296], [-11.884, 1.708, 14.54], [-13.363, 4.296, 14.553], [-8.916, 1.706, 14.555], [-10.404, 4.283, 14.543], [-10.408, -0.86, 14.548], [-5.939, 1.703, 14.531], [-7.436, 4.277, 14.53], [-7.421, -0.863, 14.542], [-2.976, 1.73, 14.532], [-4.459, 4.288, 14.519], [-5.948, 6.855, 14.529], [-13.377, -0.866, 14.553], [-1.482, 4.284, 14.529], [-2.956, 6.864, 14.516], [-11.882, -0.005, 15.704], [-13.355, 2.552, 15.698], [-8.901, 0.02, 15.708], [-10.415, 2.564, 15.687], [-11.882, 5.147, 15.732], [-5.929, -0.029, 15.708], [-7.439, 2.562, 15.698], [-8.915, 5.136, 15.708], [-2.98, 0.003, 15.632], [-4.46, 2.575, 15.685], [-5.935, 5.141, 15.675], [-1.498, 7.729, 15.718], [-1.522, 2.575, 15.724], [-2.958, 5.164, 15.663], [-10.408, 0.859, 16.895], [-11.885, 3.416, 16.879], [-7.354, 0.867, 16.865], [-8.956, 3.421, 16.873], [-10.403, 6.047, 16.787], [-4.458, 0.851, 16.868], [-5.966, 3.414, 16.829], [-7.402, 5.92, 16.855], [-1.561, 0.835, 16.845], [-3.024, 3.498, 16.839], [-4.423, 6.028, 16.827], [-11.887, -1.712, 16.921], [-13.383, 0.812, 16.811], [-1.438, 6.013, 16.822], [-10.196, 5.417, 19.334], [-12.541, 7.288, 19.373], [-14.853, 9.235, 19.333], [-18.114, 5.042, 19.295], [-17.34, 10.933, 19.323], [-20.433, 7.021, 19.263], [-22.626, 8.927, 19.284], [-12.089, 10.254, 19.226], [-14.57, 12.08, 19.208], [-15.188, 6.174, 19.27], [-19.96, 9.845, 19.138], [-17.54, 7.838, 19.33], [-21.005, 4.244, 19.334], [-9.978, 8.454, 19.292], [-13.885, 10.454, 21.524], [-14.729, 4.54, 21.563], [-17.044, 6.354, 21.566], [-21.722, 10.131, 21.524], [-19.378, 8.255, 21.533], [-9.268, 6.783, 21.582], [-11.58, 8.614, 21.577], [-11.103, 11.544, 21.537], [-11.984, 5.656, 21.552], [-14.329, 7.512, 21.547], [-18.979, 11.166, 21.553], [-16.627, 9.319, 21.553], [-19.848, 5.339, 21.547], [-22.173, 7.167, 21.53], [-12.856, 11.762, 23.826], [-13.705, 5.882, 23.826], [-16.039, 7.719, 23.826], [-19.222, 3.676, 23.826], [-18.374, 9.557, 23.826], [-21.557, 5.514, 23.826], [-10.522, 9.925, 23.826], [-10.097, 12.865, 23.826], [-10.946, 6.984, 23.826], [-13.281, 8.822, 23.826], [-16.464, 4.779, 23.826], [-15.615, 10.66, 23.826], [-18.798, 6.616, 23.826], [-21.132, 8.454, 23.826], [-10.34, 5.352, 26.134], [-12.675, 7.19, 26.134], [-15.009, 9.028, 26.134], [-18.192, 4.985, 26.134], [-17.344, 10.866, 26.134], [-20.527, 6.822, 26.134], [-22.861, 8.66, 26.134], [-12.25, 10.13, 26.134], [-14.585, 11.968, 26.134], [-15.434, 6.087, 26.134], [-20.102, 9.763, 26.134], [-17.768, 7.925, 26.134], [-20.951, 3.882, 26.134], [-9.916, 8.293, 26.134]]}, "structure_relaxed_by_DFT": {"cell_angstrom": [[-1.485, 7.719, 0.0], [-13.369, -2.573, 0.0], [0.0, 0.0, 31.634]], "elements": ["Al", "Al", "Al", "Al", "Al", "Al", "Al", "Al", "Al", "Al", "Al", "Al", "Al", "Al", "Ti", "Ti", "Ti", "Ti", "Ti", "Ti", "Ti", "Ti", "Ti", "Ti", "Ti", "Ti", "Ti", "Ti", "N", "N", "N", "N", "N", "N", "N", "N", "N", "N", "N", "N", "N", "N", "Ti", "Ti", "Ti", "Ti", "Ti", "Ti", "Ti", "Ti", "Ti", "Ti", "Ti", "Ti", "Ti", "Ti", "Al", "Al", "Al", "Al", "Al", "Al", "Al", "Al", "Al", "Al", "Al", "Al", "Al", "Al", "Ti", "Ti", "Ti", "Ti", "Ti", "Ti", "Ti", "Ti", "Ti", "Ti", "Ti", "Ti", "Ti", "Ti", "N", "N", "N", "N", "N", "N", "N", "N", "N", "N", "N", "N", "N", "N", "Ti", "Ti", "Ti", "Ti", "Ti", "Ti", "Ti", "Ti", "Ti", "Ti", "Ti", "Ti", "Ti", "Ti", "Ti", "Ti", "Ti", "Ti", "Ti", "Ti", "Ti", "Al", "Al", "Al", "Al", "Al", "Al", "Al", "Ti", "Ti", "Ti", "Ti", "Ti", "Ti", "Ti", "Al", "Al", "Al", "Al", "Al", "Al", "Al", "Ti", "Ti", "Ti", "Ti", "Ti", "Ti", "Ti", "Al", "Al", "Al", "Al", "Al", "Al", "Al", "Ti", "Ti", "Ti", "Ti", "Ti", "Ti", "Ti", "Al", "Al", "Al", "Al", "Al", "Al", "Al"], "positions_angstrom": [[-11.884, 1.715, 5.5], [-13.369, 4.288, 5.5], [-8.913, 1.715, 5.5], [-10.398, 4.288, 5.5], [-10.398, -0.858, 5.5], [-5.942, 1.715, 5.5], [-7.427, 4.288, 5.5], [-7.427, -0.858, 5.5], [-2.971, 1.715, 5.5], [-4.456, 4.288, 5.5], [-5.942, 6.861, 5.5], [-13.369, -0.858, 5.5], [-1.485, 4.288, 5.5], [-2.971, 6.861, 5.5], [-10.398, 0.858, 7.725], [-11.884, 3.43, 7.725], [-7.427, 0.858, 7.725], [-8.913, 3.43, 7.725], [-8.913, -1.715, 7.725], [-4.456, 0.858, 7.725], [-5.942, 3.43, 7.725], [-7.427, 6.003, 7.725], [-1.485, 0.858, 7.725], [-2.971, 3.43, 7.725], [-4.456, 6.003, 7.725], [-11.884, -1.715, 7.725], [-13.369, 0.858, 7.725], [-1.485, 6.003, 7.725], [-11.884, -0.0, 8.906], [-13.369, 2.573, 8.906], [-8.913, -0.0, 8.906], [-10.398, 2.573, 8.906], [-11.884, 5.146, 8.906], [-5.942, -0.0, 8.906], [-7.427, 2.573, 8.906], [-8.913, 5.146, 8.906], [-2.971, -0.0, 8.906], [-4.456, 2.573, 8.906], [-5.942, 5.146, 8.906], [-1.485, 7.718, 8.906], [-1.485, 2.573, 8.906], [-2.971, 5.146, 8.906], [-11.884, 1.715, 10.068], [-13.369, 4.288, 10.068], [-8.913, 1.715, 10.068], [-10.398, 4.288, 10.068], [-10.398, -0.858, 10.068], [-5.942, 1.715, 10.068], [-7.427, 4.288, 10.068], [-7.427, -0.858, 10.068], [-2.971, 1.715, 10.068], [-4.456, 4.288, 10.068], [-4.456, -0.858, 10.068], [-13.369, -0.858, 10.068], [-1.486, 4.288, 10.068], [-2.971, 6.861, 10.068], [-10.4, 0.856, 12.3], [-11.894, 3.432, 12.299], [-7.434, 0.86, 12.301], [-8.919, 3.426, 12.298], [-8.918, -1.713, 12.299], [-4.46, 0.858, 12.299], [-5.947, 3.426, 12.3], [-7.434, 6.004, 12.298], [-1.488, 0.865, 12.298], [-2.975, 3.431, 12.296], [-4.461, 6.008, 12.293], [-11.891, -1.712, 12.307], [-13.37, 0.851, 12.3], [-1.48, 6.003, 12.297], [-11.892, 1.71, 14.545], [-13.375, 4.299, 14.546], [-8.922, 1.717, 14.551], [-10.412, 4.284, 14.53], [-10.412, -0.848, 14.545], [-5.948, 1.703, 14.542], [-7.441, 4.28, 14.529], [-7.432, -0.852, 14.533], [-2.983, 1.73, 14.546], [-4.465, 4.294, 14.526], [-5.953, 6.865, 14.538], [-13.387, -0.857, 14.554], [-1.487, 4.28, 14.537], [-2.966, 6.867, 14.524], [-11.882, -0.004, 15.714], [-13.359, 2.556, 15.697], [-8.904, 0.028, 15.714], [-10.42, 2.571, 15.69], [-11.902, 5.148, 15.711], [-5.939, -0.029, 15.718], [-7.449, 2.566, 15.708], [-8.932, 5.14, 15.687], [-2.988, 0.003, 15.654], [-4.472, 2.574, 15.695], [-5.941, 5.14, 15.689], [-1.502, 7.732, 15.717], [-1.531, 2.58, 15.736], [-2.964, 5.167, 15.673], [-10.401, 0.866, 16.901], [-11.89, 3.424, 16.87], [-7.363, 0.864, 16.886], [-8.962, 3.444, 16.888], [-10.429, 6.037, 16.791], [-4.474, 0.848, 16.921], [-5.977, 3.404, 16.848], [-7.424, 5.913, 16.846], [-1.554, 0.838, 16.86], [-3.038, 3.5, 16.862], [-4.435, 6.027, 16.832], [-11.894, -1.7, 16.927], [-13.386, 0.808, 16.86], [-1.44, 6.012, 16.828], [-10.134, 5.477, 19.285], [-12.515, 7.308, 19.346], [-14.812, 9.296, 19.314], [-18.093, 5.056, 19.254], [-17.303, 10.976, 19.287], [-20.408, 7.041, 19.258], [-22.581, 8.937, 19.25], [-12.065, 10.284, 19.213], [-14.54, 12.131, 19.19], [-15.167, 6.228, 19.244], [-19.887, 9.825, 19.14], [-17.541, 7.866, 19.333], [-20.951, 4.292, 19.294], [-9.936, 8.49, 19.306], [-13.859, 10.485, 21.5], [-14.695, 4.562, 21.54], [-17.009, 6.365, 21.549], [-21.697, 10.162, 21.491], [-19.345, 8.277, 21.524], [-9.246, 6.798, 21.558], [-11.565, 8.633, 21.572], [-11.078, 11.564, 21.51], [-11.953, 5.665, 21.519], [-14.31, 7.531, 21.529], [-18.951, 11.175, 21.524], [-16.604, 9.331, 21.531], [-19.825, 5.35, 21.526], [-22.158, 7.182, 21.525], [-12.864, 11.739, 23.782], [-13.713, 5.858, 23.782], [-16.048, 7.696, 23.782], [-19.231, 3.653, 23.782], [-18.382, 9.534, 23.782], [-21.565, 5.49, 23.782], [-10.53, 9.901, 23.782], [-10.106, 12.842, 23.782], [-10.955, 6.961, 23.782], [-13.289, 8.798, 23.782], [-16.472, 4.755, 23.782], [-15.623, 10.636, 23.782], [-18.806, 6.593, 23.782], [-21.141, 8.431, 23.782], [-10.349, 5.329, 26.09], [-12.683, 7.166, 26.09], [-15.018, 9.004, 26.09], [-18.201, 4.961, 26.09], [-17.352, 10.842, 26.09], [-20.535, 6.799, 26.09], [-22.869, 8.637, 26.09], [-12.259, 10.107, 26.09], [-14.593, 11.945, 26.09], [-15.442, 6.064, 26.09], [-20.11, 9.739, 26.09], [-17.776, 7.902, 26.09], [-20.959, 3.858, 26.09], [-9.924, 8.269, 26.09]]}, "work_of_adhesion_is_capped": "The calculated work to part is larger than the metal's own work of cohesion, so the work of adhesion is the latter. The work to part is the interface's, and a margin of under about 0.1 J/m² doesn't settle which would break first.", "notes_on_the_results": {"known_limit": "The work to part is the strained film's, while the metal's surface energy is the unstrained one. The contact angle, the cap on the work of adhesion and any interface energy therefore mix the two, and may be biased where the strain changes the film's area by over 5%, as it does in this cell. The size of that bias wasn't calculated. "}, "run_times": ["search of a film's placings with PET-MAD (168 atoms): 50 s on 16 vCPUs (AMD EPYC).", "r²SCAN+rVV10 relaxation of a slab, 5 runs (56 to 168 atoms): 30 to 244 s each on 16 vCPUs (AMD EPYC, Intel Xeon)."]}